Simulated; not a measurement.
{"formula": "Sr2FeOsO6", "space_group": "Fm-3m", "property": "Bader charges", "method": {"name": "r²SCAN+U (U = 2.5 eV on Fe), with Bader's analysis of the density", "program": "our DFT code", "known_error": "In our tests on over 100 crystals, our DFT code's and VASP's mean charges of an element differed by 0.01 e in the median, and by about 0.3 e at most, in perchlorates, where our DFT code's match a calculation with all the electrons."}, "notes": ["A Bader charge is not an oxidation state: in a salt it's usually smaller, and in an alloy it also counts how the atoms share the space.", "Our own script averages the atoms' charges, and gives any maximum of the density on a bond between two like atoms of a non-metal or metalloid to those atoms.", "The values leave out spin–orbit coupling.", "The remaining notes are on the crystal's structure and ground state.", "A real form can lie above another if it is made at high pressure or temperature. DFT can also misrank two forms, as r²SCAN puts rutile above anatase, and hcp Co above bcc.", "The magnetic orders were compared without spin–orbit coupling, which is strong on Os, and can change which is lowest.", "r²SCAN+U can choose the wrong magnetic order, or give one to a crystal that really has none."], "caution": "The crystal's structure or ground state is in some doubt; see the notes after the results.", "structure": {"cell": {"a": 7.88}, "sites": [["Sr", "8c", 0.25, 0.25, 0.25], ["Fe", "4a", 0, 0, 0], ["Os", "4b", 0.5, 0.5, 0.5], ["O", "24e", 0.2531, 0, 0]], "relaxed_in": "r²SCAN+U (U = 2.5 eV on Fe)", "starting_structure": "a calculated one from the Materials Project"}, "values": {"mean_charges_e": {"Sr": 1.64, "Fe": 1.94, "Os": 2.35, "O": -1.26}, "mean_basin_volumes_Å3": {"Sr": 15.8, "Fe": 7.2, "Os": 10.2, "O": 12.2}}, "ground_state": {"method": "r²SCAN+U", "program": "our DFT code", "energy_above_hull_meV_per_atom": 8, "magnetic_order": "antiferromagnetic"}, "notes_on_the_results": {"notes": ["The remaining notes are on the crystal's structure and ground state.", "The crystal lies 8 meV per atom above another structure of this formula, one from our own calculations in space group I4/m.", "In its magnetic order, a distortion strains the crystal by up to 0.8%, which is averaged out in the structure that is given.", "The crystal has moments on Os, which has no U, and in our tests on such compounds the gap in r²SCAN+U was typically a third of HSE06's."]}, "run_times": {"this_property": ["Our DFT code, r²SCAN+U single point with Bader charges (20 atoms, 256 k-points, spin-polarised): 33 s on 16 vCPUs (AMD EPYC)."]}}